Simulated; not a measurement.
{"series": "Core levels after adsorption of SiHMe3 on metals with adsorbed O", "what_changes": "the metal, with its usual cover of O", "about": "These values are gathered from the members' own records, and the series may have further members that aren't given here. A pair of members is compared in the methods that have both. The methods disagree on it if two put it in opposite orders, each by more than any stated margin, and it's otherwise too close to tell if one is within that margin. Signs are counted likewise. A percentage is null where the mean size is within the margin. Agreement between methods doesn't show that they're right.", "quantities": [{"quantity": "Si 2p3/2 binding energy from the Fermi level, in eV", "methods_and_checks": ["Plane-wave PAW DFT in VASP 6.6.1, as the difference of total energies with and without a core hole, corrected on a surface for the hole's periodic images. Each functional takes the same structure, which r²SCAN+rVV10 in our DFT code relaxed, mostly from a learned potential's proposal. Each element's binding energies are tied to one measured line, so the functionals' agreement on their size shows little, and it's their changes between members that test them. The runs have a frozen core, and on our test molecules r²SCAN's 2p shifts of Al, Si, P and S were on average 6 to 7% larger than all-electron PySCF's, by up to 0.6 eV, and some metals' were off by as large a share or more. A small shift whose initial- and final-state parts nearly cancel can be off by a larger one. A member with unlike atoms of an element gives the sort that its note names. Unless the quantity names an element, that atom can be of another element from one member to the next, as the one that binds comes first. Outside metals each face has its own zero, its vacuum level, so a change of binding energy between faces includes that of their potentials, and spectra wouldn't show it as it stands. Members can differ in their site and coverage, and their own records have the known errors."], "members": [{"member": "Mo(110), with half a layer of O in threefold hollows (2×1)", "note": "2p3/2 of Si in SiHMe3, bonded to H and 3 C; its sort is unchecked against measurements", "r²SCAN": 100.26, "RPBE": 100.25, "PBEsol": 100.2}, {"member": "Ru(0001), with a quarter layer of O in hcp hollows (2×2)", "note": "2p3/2 of Si in SiHMe3, bonded to H and 3 C; its sort is unchecked against measurements", "r²SCAN": 100.35, "RPBE": 100.34, "PBEsol": 100.28}, {"member": "Ir(111), with a quarter layer of O in fcc hollows (2×2)", "note": "2p3/2 of Si in SiHMe3, bonded to H and 3 C; its sort is unchecked against measurements", "r²SCAN": 99.64, "RPBE": 99.76, "PBEsol": 99.64}], "agreement": {"margin": 0.1, "all methods": {"on_each_member's_sign": {"agree": 3, "disagree": 0}, "on_each_pair's_order": {"agree": 2, "disagree": 0, "too_close_to_tell": 1}}, "RPBE against r²SCAN": {"on_each_member's_sign": {"agree": 3, "disagree": 0}, "on_each_pair's_order": {"agree": 2, "disagree": 0, "too_close_to_tell": 1}, "mean_difference": 0.0333, "mean_absolute_difference_as_percent_of_the_mean_size": 0.0, "mean_absolute_difference_in_changes_between_members_as_percent_of_their_mean_size": 18.3}, "PBEsol against r²SCAN": {"on_each_member's_sign": {"agree": 3, "disagree": 0}, "on_each_pair's_order": {"agree": 2, "disagree": 0, "too_close_to_tell": 1}, "mean_difference": -0.0433, "mean_absolute_difference_as_percent_of_the_mean_size": 0.0, "mean_absolute_difference_in_changes_between_members_as_percent_of_their_mean_size": 9.9}}}, {"quantity": "shift from free SiHMe3's Si bonded to H and 3 C, in eV", "methods_and_checks": ["Plane-wave PAW DFT in VASP 6.6.1, as the difference of total energies with and without a core hole, corrected on a surface for the hole's periodic images. Each functional takes the same structure, which r²SCAN+rVV10 in our DFT code relaxed, mostly from a learned potential's proposal. Each element's binding energies are tied to one measured line, so the functionals' agreement on their size shows little, and it's their changes between members that test them. The runs have a frozen core, and on our test molecules r²SCAN's 2p shifts of Al, Si, P and S were on average 6 to 7% larger than all-electron PySCF's, by up to 0.6 eV, and some metals' were off by as large a share or more. A small shift whose initial- and final-state parts nearly cancel can be off by a larger one. A member with unlike atoms of an element gives the sort that its note names. Unless the quantity names an element, that atom can be of another element from one member to the next, as the one that binds comes first. Outside metals each face has its own zero, its vacuum level, so a change of binding energy between faces includes that of their potentials, and spectra wouldn't show it as it stands. Members can differ in their site and coverage, and their own records have the known errors."], "members": [{"member": "Mo(110), with half a layer of O in threefold hollows (2×1)", "note": "2p3/2 of Si in SiHMe3, bonded to H and 3 C; counted from free SiHMe3's Si bonded to H and 3 C; its sort is unchecked against measurements", "r²SCAN": -0.62, "RPBE": -0.77, "PBEsol": -0.63}, {"member": "Ru(0001), with a quarter layer of O in hcp hollows (2×2)", "note": "2p3/2 of Si in SiHMe3, bonded to H and 3 C; counted from free SiHMe3's Si bonded to H and 3 C; its sort is unchecked against measurements", "r²SCAN": -0.41, "RPBE": -0.56, "PBEsol": -0.41}, {"member": "Ir(111), with a quarter layer of O in fcc hollows (2×2)", "note": "2p3/2 of Si in SiHMe3, bonded to H and 3 C; counted from free SiHMe3's Si bonded to H and 3 C; its sort is unchecked against measurements", "r²SCAN": -0.61, "RPBE": -0.69, "PBEsol": -0.62}], "agreement": {"margin": 0.1, "all methods": {"on_each_member's_sign": {"agree": 3, "disagree": 0}, "on_each_pair's_order": {"agree": 2, "disagree": 0, "too_close_to_tell": 1}}, "RPBE against r²SCAN": {"on_each_member's_sign": {"agree": 3, "disagree": 0}, "on_each_pair's_order": {"agree": 2, "disagree": 0, "too_close_to_tell": 1}, "mean_difference": -0.127, "mean_absolute_difference_as_percent_of_the_mean_size": 23.2, "mean_absolute_difference_in_changes_between_members_as_percent_of_their_mean_size": 33.3}, "PBEsol against r²SCAN": {"on_each_member's_sign": {"agree": 3, "disagree": 0}, "on_each_pair's_order": {"agree": 2, "disagree": 0, "too_close_to_tell": 1}, "mean_difference": -0.00667, "mean_absolute_difference_as_percent_of_the_mean_size": 1.2, "mean_absolute_difference_in_changes_between_members_as_percent_of_their_mean_size": 4.8}}}, {"quantity": "C 1s binding energy from the Fermi level, in eV", "methods_and_checks": ["Plane-wave PAW DFT in VASP 6.6.1, as the difference of total energies with and without a core hole, corrected on a surface for the hole's periodic images. Each functional takes the same structure, which r²SCAN+rVV10 in our DFT code relaxed, mostly from a learned potential's proposal. Each element's binding energies are tied to one measured line, so the functionals' agreement on their size shows little, and it's their changes between members that test them. The runs have a frozen core, and on our test molecules r²SCAN's 2p shifts of Al, Si, P and S were on average 6 to 7% larger than all-electron PySCF's, by up to 0.6 eV, and some metals' were off by as large a share or more. A small shift whose initial- and final-state parts nearly cancel can be off by a larger one. A member with unlike atoms of an element gives the sort that its note names. Unless the quantity names an element, that atom can be of another element from one member to the next, as the one that binds comes first. Outside metals each face has its own zero, its vacuum level, so a change of binding energy between faces includes that of their potentials, and spectra wouldn't show it as it stands. Members can differ in their site and coverage, and their own records have the known errors."], "members": [{"member": "Mo(110), with half a layer of O in threefold hollows (2×1)", "note": "1s of C in SiHMe3, bonded to 3 H and Si; its own record has a doubt; its sort is unchecked against measurements. With a hole in every cell the work function is under 2 eV, so the species probably draws too many electrons.", "r²SCAN": 284.23, "RPBE": 284.33, "PBEsol": 284.22}, {"member": "Ru(0001), with a quarter layer of O in hcp hollows (2×2)", "note": "1s of C in SiHMe3, bonded to 3 H and Si; its sort is unchecked against measurements", "r²SCAN": 284.13, "RPBE": 284.22, "PBEsol": 284.09}, {"member": "Ir(111), with a quarter layer of O in fcc hollows (2×2)", "note": "1s of C in SiHMe3, bonded to 3 H and Si; the mean of 2 at 283.47 and 1 at 283.06 in r²SCAN; its sort is unchecked against measurements", "r²SCAN": 283.33, "RPBE": 283.48, "PBEsol": 283.38}], "agreement": {"margin": 0.1, "all methods": {"on_each_member's_sign": {"agree": 3, "disagree": 0}, "on_each_pair's_order": {"agree": 2, "disagree": 0, "too_close_to_tell": 1}}, "RPBE against r²SCAN": {"on_each_member's_sign": {"agree": 3, "disagree": 0}, "on_each_pair's_order": {"agree": 2, "disagree": 0, "too_close_to_tell": 1}, "mean_difference": 0.113, "mean_absolute_difference_as_percent_of_the_mean_size": 0.0, "mean_absolute_difference_in_changes_between_members_as_percent_of_their_mean_size": 6.7}, "PBEsol against r²SCAN": {"on_each_member's_sign": {"agree": 3, "disagree": 0}, "on_each_pair's_order": {"agree": 2, "disagree": 0, "too_close_to_tell": 1}, "mean_difference": 0.0, "mean_absolute_difference_as_percent_of_the_mean_size": 0.0, "mean_absolute_difference_in_changes_between_members_as_percent_of_their_mean_size": 10.0}}}, {"quantity": "shift from free SiHMe3's C bonded to 3 H and Si, in eV", "methods_and_checks": ["Plane-wave PAW DFT in VASP 6.6.1, as the difference of total energies with and without a core hole, corrected on a surface for the hole's periodic images. Each functional takes the same structure, which r²SCAN+rVV10 in our DFT code relaxed, mostly from a learned potential's proposal. Each element's binding energies are tied to one measured line, so the functionals' agreement on their size shows little, and it's their changes between members that test them. The runs have a frozen core, and on our test molecules r²SCAN's 2p shifts of Al, Si, P and S were on average 6 to 7% larger than all-electron PySCF's, by up to 0.6 eV, and some metals' were off by as large a share or more. A small shift whose initial- and final-state parts nearly cancel can be off by a larger one. A member with unlike atoms of an element gives the sort that its note names. Unless the quantity names an element, that atom can be of another element from one member to the next, as the one that binds comes first. Outside metals each face has its own zero, its vacuum level, so a change of binding energy between faces includes that of their potentials, and spectra wouldn't show it as it stands. Members can differ in their site and coverage, and their own records have the known errors."], "members": [{"member": "Mo(110), with half a layer of O in threefold hollows (2×1)", "note": "1s of C in SiHMe3, bonded to 3 H and Si; counted from free SiHMe3's C bonded to 3 H and Si; its own record has a doubt; its sort is unchecked against measurements. With a hole in every cell the work function is under 2 eV, so the species probably draws too many electrons.", "r²SCAN": -0.6, "RPBE": -0.67, "PBEsol": -0.61}, {"member": "Ru(0001), with a quarter layer of O in hcp hollows (2×2)", "note": "1s of C in SiHMe3, bonded to 3 H and Si; counted from free SiHMe3's C bonded to 3 H and Si; its sort is unchecked against measurements", "r²SCAN": -0.58, "RPBE": -0.67, "PBEsol": -0.59}, {"member": "Ir(111), with a quarter layer of O in fcc hollows (2×2)", "note": "1s of C in SiHMe3, bonded to 3 H and Si; the mean of 2 at -0.74 and 1 at -1.15 in r²SCAN; counted from free SiHMe3's C bonded to 3 H and Si; its sort is unchecked against measurements", "r²SCAN": -0.88, "RPBE": -0.95, "PBEsol": -0.87}], "agreement": {"margin": 0.1, "all methods": {"on_each_member's_sign": {"agree": 3, "disagree": 0}, "on_each_pair's_order": {"agree": 2, "disagree": 0, "too_close_to_tell": 1}}, "RPBE against r²SCAN": {"on_each_member's_sign": {"agree": 3, "disagree": 0}, "on_each_pair's_order": {"agree": 2, "disagree": 0, "too_close_to_tell": 1}, "mean_difference": -0.0767, "mean_absolute_difference_as_percent_of_the_mean_size": 11.2, "mean_absolute_difference_in_changes_between_members_as_percent_of_their_mean_size": 6.7}, "PBEsol against r²SCAN": {"on_each_member's_sign": {"agree": 3, "disagree": 0}, "on_each_pair's_order": {"agree": 2, "disagree": 0, "too_close_to_tell": 1}, "mean_difference": -0.00333, "mean_absolute_difference_as_percent_of_the_mean_size": 1.5, "mean_absolute_difference_in_changes_between_members_as_percent_of_their_mean_size": 6.7}}}, {"quantity": "shift from the substrate's own line, of a surface atom that the species has changed, in eV", "methods_and_checks": ["Plane-wave PAW DFT in VASP 6.6.1, as the difference of total energies with and without a core hole, corrected on a surface for the hole's periodic images. Each functional takes the same structure, which r²SCAN+rVV10 in our DFT code relaxed, mostly from a learned potential's proposal. Each element's binding energies are tied to one measured line, so the functionals' agreement on their size shows little, and it's their changes between members that test them. The runs have a frozen core, and on our test molecules r²SCAN's 2p shifts of Al, Si, P and S were on average 6 to 7% larger than all-electron PySCF's, by up to 0.6 eV, and some metals' were off by as large a share or more. A small shift whose initial- and final-state parts nearly cancel can be off by a larger one. A member with unlike atoms of an element gives the sort that its note names. Unless the quantity names an element, that atom can be of another element from one member to the next, as the one that binds comes first. Outside metals each face has its own zero, its vacuum level, so a change of binding energy between faces includes that of their potentials, and spectra wouldn't show it as it stands. Members can differ in their site and coverage, and their own records have the known errors."], "members": [{"member": "Mo(110), with half a layer of O in threefold hollows (2×1)", "note": "3d5/2 of surface Mo bonded to H, O and 10 Mo; its sort is unchecked against measurements", "r²SCAN": 0.19, "RPBE": 0.14, "PBEsol": 0.15}, {"member": "Ru(0001), with a quarter layer of O in hcp hollows (2×2)", "note": "3d5/2 of surface Ru bonded to H and 9 Ru; its sort is unchecked against measurements", "r²SCAN": -0.37, "RPBE": -0.35, "PBEsol": -0.33}, {"member": "Ir(111), with a quarter layer of O in fcc hollows (2×2)", "note": "4f7/2 of surface Ir bonded to H and 9 Ir; its sort is unchecked against measurements", "r²SCAN": -0.52, "RPBE": -0.52, "PBEsol": -0.49}], "agreement": {"margin": 0.1, "all methods": {"on_each_member's_sign": {"agree": 3, "disagree": 0}, "on_each_pair's_order": {"agree": 3, "disagree": 0}}, "RPBE against r²SCAN": {"on_each_member's_sign": {"agree": 3, "disagree": 0}, "on_each_pair's_order": {"agree": 3, "disagree": 0}, "mean_difference": -0.01, "mean_absolute_difference_as_percent_of_the_mean_size": 6.5, "mean_absolute_difference_in_changes_between_members_as_percent_of_their_mean_size": 9.9}, "PBEsol against r²SCAN": {"on_each_member's_sign": {"agree": 3, "disagree": 0}, "on_each_pair's_order": {"agree": 3, "disagree": 0}, "mean_difference": 0.01, "mean_absolute_difference_as_percent_of_the_mean_size": 10.2, "mean_absolute_difference_in_changes_between_members_as_percent_of_their_mean_size": 11.3}}}]}